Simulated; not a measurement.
{"formula": "Y2Fe5B4", "space_group": "Fmmm", "property": "electric field gradients and quadrupole couplings", "method": {"name": "r²SCAN", "program": "dft", "known_error": "In our tests on 74 crystals, none a known magnet or with a U, 83 quadrupole couplings lay typically 10% from the measured ones, but small ones can be far off, and in four salts with nearly degenerate d orbitals Fe's Mössbauer splittings were mostly 1.6 to 3 times too large."}, "notes": ["The gradients are for atoms at rest. Vzz is the tensor's principal value of largest size. A coupling is the size of eQVzz/h, for the isotope's tabulated quadrupole moment Q (Stone, IAEA, INDC(NDS)-0833, 2021). A site's number counts its element's sites in the structure's order.", "At Y, Fe1, Fe2 and Fe3, a coarser mesh of k-points may change the gradient by up to a quarter, or by 0.04 × 10²¹ V/m² where it is small.", "The gradients are those of the magnetic state, whose order, uneven filling of the orbitals or slight distortion can give a site a gradient or an asymmetry that the structure's symmetry forbids. Where it makes a site's atoms differ, the largest is given. An NQR line leaves out the hyperfine field of that order, which would split it.", "The remaining notes are on the crystal's structure and ground state.", "r²SCAN puts the magnetic metals Cr, Fe and Co too low in energy beside many of their compounds, so one that has been made can seem unstable, most of all where that element is among its competing phases.", "r²SCAN can give a metal moments that are too large, or that the real one lacks, and can choose the wrong order."], "caution": "Some of these results are doubtful; see the notes after them.", "values": {"sites": {"Y": {"Vzz_1e21_V_per_m2": -8.37, "asymmetry": 0.55}, "Fe1": {"Vzz_1e21_V_per_m2": 6.71, "asymmetry": 0.75}, "Fe2": {"Vzz_1e21_V_per_m2": -7.58, "asymmetry": 0.92}, "Fe3": {"Vzz_1e21_V_per_m2": -1.96, "asymmetry": 0.56}, "B": {"Vzz_1e21_V_per_m2": 0.81, "asymmetry": 0.35, "Vzz_axis": "at 84° to its shortest bond (to Fe)", "isotope": "11B", "quadrupole_coupling_size_MHz": 0.797, "highest_NQR_line_MHz": 0.407}}}, "structure": {"cell": {"a": 5.105, "b": 9.426, "c": 10.877}, "sites": [["Y", "8i", 0, 0, 0.3504], ["Fe", "4a", 0, 0, 0], ["Fe", "8e", 0.25, 0.25, 0], ["Fe", "8f", 0.25, 0.25, 0.25], ["B", "16m", 0, 0.1577, 0.1356]], "relaxed_in": "r²SCAN", "starting_structure": "a calculated one from the Open Quantum Materials Database"}, "ground_state": {"method": "r²SCAN", "program": "dft", "energy_above_hull_meV_per_atom": 55, "magnetic_order": "ferrimagnetic", "kind_of_order_is_decided_in_this_method": false}, "notes_on_the_results": {"notes": ["By Löwdin's projections, B's p orbital along the axis of Vzz holds 0.90 electrons, and the two across it 0.96 each on average. These counts move charge from anions to cations, so they compare only between sites with like neighbours, and to about 0.03 electron. In our tests an imbalance of under 0.2 electron followed the gradient poorly.", "Where the asymmetry is near 1, Vzz's sign and axis say little.", "The remaining notes are on the crystal's structure and ground state.", "The magnetic order is undecided, since the lowest states are too close to rank with confidence."]}, "run_times": {"this_property": ["r²SCAN single point with electric field gradients, 2 runs (11 atoms, spin-polarised): 36 s (768 k-points) and 58 s (1,620 k-points) on 16 vCPUs (AMD EPYC).", "r²SCAN single point (11 atoms, 768 k-points, spin-polarised): 34 s on 16 vCPUs (AMD EPYC).", "Together these used 34 vCPU-minutes."]}}